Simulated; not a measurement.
{"formula": "SrBSe3", "space_group": "P2_1/c", "property": "effective masses", "method": {"name": "r²SCAN+rVV10 without spin–orbit coupling or phonons, as the bare bands' conductivity masses, averaged over each edge's carriers at 300 K", "program": "The DFT code and BoltzTraP2 26.3.1", "known_error": "In our tests against HSE06 with spin–orbit coupling, r²SCAN's mean masses were 8% off for the electrons of 12 semiconductors and 13% off for the holes of nine, which were mostly too light."}, "notes": ["A carrier's mass is the harmonic mean over directions.", "The distance to the next band is the least at one k-point, among the states within 0.1 eV of the edge.", "Coordinates of k are in the reciprocal axes of the conventional cell.", "The remaining notes are on the crystal's structure and ground state.", "The gap in r²SCAN+rVV10 is typically 20 to 30% too narrow, by our tests."], "values": {"electron_mass_mₑ": 0.74, "electron_masses_by_direction_mₑ": {"along b": 0.29, "at 7° from a": 2.3, "at 7° from the normal to the ab plane": 7.2}, "electron_density_of_states_mass_mₑ": 1.5, "effective_density_of_conduction_states_at_300_K_per_cm3": 4.4e+19, "conduction_bottom_at": "zone-boundary point k = (0.5, 0, 0)", "distance_to_the_next_conduction_band_eV": 0.0, "hole_mass_mₑ": 1.7, "hole_masses_by_direction_mₑ": {"normal to the ab plane": 1.2, "along a": 2.2, "along b": 2.3}, "hole_density_of_states_mass_mₑ": 3.4, "effective_density_of_valence_states_at_300_K_per_cm3": 1.5e+20, "valence_top_at": "near k = (0.32, 0.11, −0.74)", "distance_to_the_next_valence_band_eV": 0.0}, "structure": {"cell": {"a": 7.917, "b": 7.022, "c": 11.69, "beta": 129.23}, "sites": [["Sr", "4e", 0.2258, 0.2137, 0.1373], ["B", "4e", 0.3125, 0.7265, 0.4998], ["Se", "4e", 0.1405, 0.5207, 0.3669], ["Se", "4e", 0.2595, 0.6726, 0.1298], ["Se", "4e", 0.4307, 0.1631, 0.4762]], "relaxed_in": "r²SCAN+rVV10", "starting_structure": "a calculated one from the Alexandria database"}, "ground_state": {"method": "r²SCAN+rVV10", "program": "dft", "energy_above_hull_meV_per_atom": 80, "magnetic_order": "none"}, "run_times": {"this_property": ["r²SCAN+rVV10 single point with band energies, 6 runs (20 atoms, 24 k-points): from 25 s (bands at 39 k-points) to 52 s (bands at 320 k-points) on 16 vCPUs, summing to 3.9 min.", "r²SCAN+rVV10 single point with band energies (20 atoms, 24 k-points, bands at 1 k-point): 14 s on 4 vCPUs (Intel Xeon).", "BoltzTraP2, band interpolation and Boltzmann transport (20 atoms, 7 bands, 769 irreducible k-points): 20 s on 4 vCPUs (AMD EPYC).", "Together these used 64 vCPU-minutes."]}}